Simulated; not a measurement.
{"step": "RhO(chd)* → Rh(chd)* + O*", "abbreviations": {"chd": "1,3-cyclohexadiene, C6H8"}, "face": "Rh(100)", "about": "Part of a network of reactions for the thermal atomic layer deposition of Rh on itself. The slab was cut from the crystal at rev-vdW-DF2's lattice (a = 3.811 Å), and is 7.6 Å thick, with its lowest 60% of atoms held. In rev-vdW-DF2 its surface energy is 14% above that of the lowest face that was tried, (111). In rev-vdW-DF2's tests of this slab with Cl, CO and an adatom, a finer k-mesh than the energies' moved an energy of adsorption by up to 0.01 eV (0.6%), a wider cell (where the site was the same) by 0.007 eV (0.4%), and more held layers by 0.02 eV (1.1%), where the percentages are of those energies' mean size.", "method": "Plane-wave PAW DFT in our DFT code. rev-vdW-DF2 made the structures and vibrations, from starts that learned potentials proposed, and r²SCAN+rVV10, optB88-vdW and RPBE are single points on those structures. optB88-vdW is close kin to rev-vdW-DF2, so their agreement shows little, and RPBE has no dispersion, so it binds large fragments too weakly. A star marks what is adsorbed. Each fragment is alone in its cell on a clean face, where a film that grows is crowded and rough. Energies are electronic, with no zero-point energy unless they say so. The slab is Rh80, with its lowest 48 atoms held, in a cell of 1.16 nm² by 25 Å, with a dipole correction. Its k-mesh is 2×2 shifted for structures and 3×3 for energies, which are extrapolated from a Gaussian smearing of 0.2 eV. Each energy had a search for lower electronic states. rev-vdW-DF2's also tested for a magnet, and the other methods have spin only where it found one. Wavenumbers are with the slab held still, so by the reduced mass the stretch of a bond to one of its atoms is too low, by up to about half where that atom is much the lighter. Reactants and products are each at their lowest found, and apart, from runs that aren't among those timed here. Atoms count as bonded within 1.22 times the sum of their covalent radii plus 0.1 Å, and hollows of different stacking aren't told apart.", "search": "The learned potential PET-MAD began 18 scans and 40 guesses with the bonds half made, and refined the lowest, which it also tried at 24 other places. Another learned potential climbed from 32 copies of the lowest tops. DFT tried 3 of the lowest paths, and a lower one may exist. Moves between sites and conformers are taken to be faster than the step. One calculator jumped between all these structures, which is the likely cause of any warning on its trajectory's energy.", "known_errors": ["Against 15 barriers of small molecules on Ru, Rh, Ir and NiAl, derived from measurements (three are those of functionals that match molecular beams, one of them RPBE), the mean absolute error was 0.41 eV (46% of the mean size) in rev-vdW-DF2, 0.50 (55%) in r²SCAN+rVV10, 0.35 (39%) in optB88-vdW and 0.16 (18%) in RPBE. On average rev-vdW-DF2 put the 7 from the gas 0.56 eV (77%) too low, the 5 splittings on the surface 0.29 eV (31%) too low and the 3 recombinations 0.28 eV (22%) too high. In rev-vdW-DF2, 29 differences between them of over 0.2 eV (0.87 on average) were 58% off, and 86% had the right sign. So rev-vdW-DF2 missed our pass mark (0.2 eV and 25%, with differences under 50% off and 85% right in sign). RPBE met it. Trends between faces are barely tested. No measured case had a halogen, a precursor or a large ligand, or was on Mo or a silicide.", "In all 26 whole reactions that were checked against tabulated enthalpies (of metal halides, carbonyls and RuO₄), all four methods put the way from the gaseous precursor to the film too far uphill, by a mean 1.6 to 1.9 eV a molecule (47% to 57% of the mean size). Their spread doesn't show this error, and how it's shared among the steps is unknown.", "A random 162 steps were searched again on PET-MAD alone, about three times as hard and from another seed. In rev-vdW-DF2 its top was over 0.1 eV lower (about 14% of a typical barrier) in 24, and that much higher in 11. Only 10 of the lower ones were converged saddles that lead to the products, and those were at most 0.5 eV lower.", "As a test of the program alone, VASP made r²SCAN+rVV10 single points on the same structures for 1099 steps of smaller fragments without spin. Its barriers differed from our DFT code's by a mean 0.004 eV (0.6% of their mean size), and by at most 0.03."], "outcome": "The top is a saddle that was converged on DFT's forces, with a negative curvature along its mode. DFT relaxations from its two sides gave the structures before and after it. Those could stop at 0.05 eV/Å, so either may be a shelf and no true minimum.", "top_above_the_reactants_eV": {"rev-vdW-DF2": 0.21, "r²SCAN+rVV10": 0.21, "optB88-vdW": 0.21, "RPBE": 0.22, "range": "0.01 eV, 5% of their mean size (0.00 eV without RPBE)"}, "reaction_energy_eV": {"rev-vdW-DF2": -0.08, "r²SCAN+rVV10": -0.09, "optB88-vdW": -0.07, "RPBE": -0.11, "range": "0.04 eV, of values near zero (0.02 eV without RPBE)", "signs": "agree"}, "rates": {"about": "By transition-state theory, at kT/h over the highest in free energy of the top and the two sides, with no tunnelling, diffusion or count of equivalent paths. Where two fragments meet, a constant is per site, and is to be multiplied by both coverages. The adsorbate's atoms vibrate harmonically on a rigid slab, with imaginary modes and those under 50 cm⁻¹ raised to that, which understates the entropy of what is loosely bound.", "°C": [200, 300, 400], "forward": {"rev-vdW-DF2_zero_point_change_to_the_top_eV": -0.03, "rev-vdW-DF2_prefactor_over_the_top_at_300_°C_per_s": "6.7e+12", "log10_rate_constant_per_s": {"rev-vdW-DF2": [10.8, 11.2, 11.5], "r²SCAN+rVV10": [10.8, 11.2, 11.5], "optB88-vdW": [10.8, 11.2, 11.5], "RPBE": [10.8, 11.2, 11.4], "range": [0.0, 0.0, 0.1], "range_without_RPBE": [0.0, 0.0, 0.0]}}, "backward": {"rev-vdW-DF2_zero_point_change_to_the_top_eV": 0.0, "rev-vdW-DF2_prefactor_over_the_top_at_300_°C_per_s": "3.2e+12", "log10_rate_constant_per_s": {"rev-vdW-DF2": [9.4, 10.0, 10.3], "r²SCAN+rVV10": [9.3, 9.9, 10.3], "optB88-vdW": [9.6, 10.1, 10.4], "RPBE": [9.0, 9.6, 10.1], "range": [0.6, 0.5, 0.3], "range_without_RPBE": [0.3, 0.2, 0.1]}}}, "in_rev-vdW-DF2": {"apart": {"RhO(chd)*": "Rh to 4 Rh; C to 1 Rh (×2); O to 2 Rh", "Rh(chd)*": "Rh to 4 Rh; C to 1 Rh (×2)", "O*": "O to 4 Rh"}, "along_the_path": {"before": {"eV_against_the_top_on_the_structures_mesh": -0.2, "parting_Rh1–O16_Å": 1.96, "bonded": "Rh to 4 Rh; C to 1 Rh (×2); O to 2 Rh"}, "top": {"eV_against_the_top_on_the_structures_mesh": 0.0, "parting_Rh1–O16_Å": 2.46, "bonded": "Rh to 4 Rh; C to 1 Rh (×2); O to 2 Rh"}, "after": {"eV_against_the_top_on_the_structures_mesh": -0.1, "parting_Rh1–O16_Å": 3.03, "bonded": "Rh to 4 Rh; C to 1 Rh (×2); O to 4 Rh"}}, "at_the_top": {"bonds_to_the_slab_Å": {"Rh1–Rh(s)": [2.52, 2.57, 2.59, 2.66], "C2–Rh(s)": [2.17], "C14–Rh(s)": [2.13], "O16–Rh(s)": [2.0, 2.04]}, "own_bonds_Å": {"Rh1–C4": 2.18, "C2–C4": 1.46, "Rh1–C6": 2.14, "C4–C6": 1.42, "C6–C8": 1.52, "C8–C11": 1.53, "C2–C14": 1.48, "C11–C14": 1.52}, "bader_charge_e": -0.73, "bader_charges_e": {"Rh1": 0.21, "C2": -0.09, "C4": -0.08, "C6": -0.09, "C8": 0.03, "C11": 0.05, "C14": -0.1, "O16": -0.81}, "work_function_eV": {"clean": 5.37, "with_it": 4.49}, "d_band_centre_of_the_bonded_atoms_when_clean_eV": -1.69, "largest_move_of_a_slab_atom_Å": 0.18, "wavenumbers_cm-1": "169i 60 84 117 128 148 162 201 251 300 329 368 408 440 495 514 536 690 750 774 825 859 880 887 909 967 1001 1044 1078 1109 1138 1181 1241 1267 1300 1317 1342 1374 1406 1420 2683 2799 2852 2868 2963 2974 3009 3030", "structure_Å": "Rh1 0.00 0.00 1.77; C2 2.27 -2.01 2.08; H3 3.36 -1.80 2.06; C4 1.50 -1.08 2.91; H5 2.05 -0.26 3.38; C6 0.19 -1.42 3.35; H7 -0.21 -0.89 4.22; C8 -0.32 -2.83 3.12; H9 -0.90 -2.89 2.16; H10 -1.04 -3.10 3.91; C11 0.82 -3.84 3.06; H12 0.43 -4.85 2.83; H13 1.29 -3.90 4.07; C14 1.92 -3.45 2.09; H15 2.82 -4.08 2.20; O16 0.04 2.39 1.20; Rh(s) -1.31 1.43 0.07; Rh(s) -1.28 -1.28 0.02; Rh(s) 1.48 1.46 0.10; Rh(s) 1.53 -1.33 0.16; Rh(s) 1.48 -3.96 0.06"}}, "run_times": ["a search for a fragment's poses with the learned potential PET-MAD (96 atoms): 1,007 s on 16 vCPUs (Intel Xeon).", "a search for a step's saddles with the learned potential PET-MAD (96 atoms): 1,514 s on 16 vCPUs (AMD EPYC).", "rev-vdW-DF2 search for a saddle and its ends in our DFT code, with the learned potential PET-MAD choosing the steps, 2 runs (96 atoms): 534 to 1,175 s each on 16 vCPUs (AMD EPYC, Intel Xeon).", "rev-vdW-DF2 relaxation of a slab in our DFT code (80 atoms): 67 s on 16 vCPUs (Intel Xeon).", "rev-vdW-DF2 single point on a slab in our DFT code, with a search for lower electronic states, 3 runs (80 to 96 atoms): 36 to 816 s each on 16 vCPUs (AMD EPYC, Intel Xeon).", "r²SCAN+rVV10 single point on a slab in our DFT code, with a search for lower electronic states, 2 runs (80 to 96 atoms): 157 to 205 s each on 16 vCPUs (AMD EPYC).", "optB88-vdW single point on a slab in our DFT code, with a search for lower electronic states, 2 runs (80 to 96 atoms): 102 to 129 s each on 16 vCPUs (AMD EPYC, Intel Xeon).", "RPBE single point on a slab in our DFT code, with a search for lower electronic states, 2 runs (80 to 96 atoms): 63 to 153 s each on 16 vCPUs (AMD EPYC, Intel Xeon).", "searches for saddles and their ends with a learned potential, and not DFT (96 atoms): 17 s on one shared H100.", "rev-vdW-DF2 force constants of an adsorbate by finite differences in our DFT code, 3 runs (96 atoms): 643 to 1,233 s each on 16 vCPUs (AMD EPYC)."]}